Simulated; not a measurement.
{"formula": "Sr3OsN3", "space_group": "Cmcm", "property": "a calculation that gave no result", "of": {"calculation": "magnetocrystalline anisotropy", "settings": {"functional": "r2SCAN", "self-consistent": false}}, "method": {"name": "magnetocrystalline anisotropy, for the crystal as relaxed in r²SCAN", "program": "dft"}, "notes": ["The remaining notes are on the crystal's structure and ground state.", "r²SCAN can give a metal moments that are too large, or that the real one lacks, and can choose the wrong order."], "caution": "The crystal's structure or ground state is in some doubt; see the notes after the results.", "structure": {"cell": {"a": 8.854, "b": 10.79, "c": 5.38}, "sites": [["Sr", "4c", 0, 0.1073, 0.25], ["Sr", "8g", 0.2074, 0.3821, 0.25], ["Os", "4c", 0, 0.695, 0.25], ["N", "4c", 0, 0.8743, 0.25], ["N", "8g", 0.1952, 0.6281, 0.25]], "relaxed_in": "r²SCAN", "starting_structure": "a calculated one from the Alexandria database"}, "ground_state": {"method": "r²SCAN", "program": "dft", "energy_above_hull_meV_per_atom": 10, "magnetic_order": "antiferromagnetic"}, "notes_on_the_results": {"notes": ["The anisotropy is not settled, since the spins' response to spin–orbit coupling could not be solved.", "The remaining notes are on the crystal's structure and ground state.", "The crystal lies 10 meV per atom above another structure of this formula, one from the Materials Project in space group P6_3/m.", "The ground state's bands, in r²SCAN, touch or overlap only slightly, and that functional can close a real gap."]}, "run_times": {"this_calculation": ["r²SCAN single point with force-theorem magnetic anisotropy, stopped by an error (14 atoms, 216 k-points, spin-polarised): 3.0 min on 16 vCPUs (Intel Xeon)."]}}